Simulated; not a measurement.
{"formula": "Ag2AsTeS4", "space_group": "P1", "property": "Bader charges", "method": {"name": "r²SCAN+rVV10, with Bader's analysis of the density", "program": "our DFT code", "known_error": "In our tests on over 100 crystals, our DFT code's and VASP's mean charges of an element differed by 0.01 e in the median, and by about 0.3 e at most, in perchlorates, where our DFT code's match a calculation with all the electrons."}, "notes": ["Sites are numbered by element in the order of the structure's list, and are given only where an element's atoms differ by 0.05 e or more.", "A Bader charge is not an oxidation state: in a salt it's usually smaller, and in an alloy it also counts how the atoms share the space.", "Our own script averages the atoms' charges, and gives any maximum of the density on a bond between two like atoms of a non-metal or metalloid to those atoms.", "Electrons between the atoms, as in an electride, count as an atom's unless the density has a maximum there.", "The values leave out spin–orbit coupling."], "structure": {"cell": {"a": 5.351, "b": 6.557, "c": 6.863, "alpha": 64.76, "beta": 77.67, "gamma": 65.69}, "sites": [["Ag", "1a", 0, 0, 0], ["Ag", "1a", 0.4201, 0.5506, 0.6608], ["As", "1a", 0.682, 0.0739, 0.4799], ["Te", "1a", 0.8096, 0.6187, 0.0905], ["S", "1a", 0.048, 0.7938, 0.3995], ["S", "1a", 0.1705, 0.3235, 0.99], ["S", "1a", 0.5056, 0.8239, 0.7925], ["S", "1a", 0.8602, 0.2327, 0.6188]], "relaxed_in": "r²SCAN+rVV10", "starting_structure": "a calculated one from the Alexandria database"}, "values": {"mean_charges_e": {"Ag": 0.45, "As": 0.83, "Te": 0.77, "S": -0.63}, "charges_of_unlike_sites_e": {"S1": -0.66, "S2": -0.6, "S3": -0.61, "S4": -0.64}, "mean_basin_volumes_Å3": {"Ag": 20.8, "As": 22.9, "Te": 29.7, "S": 26.1}}, "ground_state": {"method": "r²SCAN+rVV10", "program": "our DFT code", "energy_above_hull_meV_per_atom": 81, "magnetic_order": "none"}, "run_times": {"this_property": ["Our DFT code, r²SCAN+rVV10 single point with Bader charges (8 atoms, 486 k-points): 29 s on 16 vCPUs (AMD EPYC)."]}}